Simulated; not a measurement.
{"formula": "CuAuZn4", "space_group": "C2/m", "property": "orbital make-up of the electronic states", "method": {"name": "r²SCAN, with Löwdin's projections of the states", "program": "our DFT code", "known_error": "In our tests on 61 crystals, our DFT code and VASP agreed within 0.05 eV on a centre and 1 point on a share nine times in ten, but another choice of orbitals often changes a share by 10 to 60% of itself, and typically moves a centre by 0.1 eV, or by 0.3 for an early metal's d and 0.7 for a metal's p."}, "notes": ["Our DFT code projects the states on free atoms' orbitals, made orthogonal by Löwdin's method, and our own script averages over energy, so counts and shares are approximate.", "A shell's centre is the mean energy of the middle 80% of its filled states, over all its element's atoms, and its marks are the means around their 10% and 90% points. Its count includes its share of the bonds, so a formally empty shell has one too.", "In our tests against measurement (in arXiv:1505.05245 and arXiv:2007.11150), r²SCAN put the d states of Zn and Cd 1.6 to 3.2 eV too high.", "Energies are from the Fermi level, and states are counted down to −12 eV, or −17 for Zn 3d. A shell may have gaps between its marks, so its centre is a mean and needn't be a level. Weight in a distant band can pull a mark far out, and the centre too.", "Densities of states are of both spins, and are converged to about 5%, except beside narrow peaks and in dips. Those at the Fermi level are averaged over about 0.1 eV, so beside a steep edge they take in its tail.", "These states are calculated without spin–orbit coupling, which would split Au 5d."], "caution": "Some of these results are doubtful; see the notes after them.", "values": {"filled_shells": {"Cu 3d": {"electrons_per_atom": 9.8, "centre_eV": -3.33, "lower_mark_eV": -4.4, "upper_mark_eV": -2.6}, "Au 5d": {"electrons_per_atom": 9.8, "centre_eV": -5.66, "lower_mark_eV": -7.7, "upper_mark_eV": -3.9}, "Zn 3d": {"electrons_per_atom": 10.0, "centre_eV": -8.01, "lower_mark_eV": -8.6, "upper_mark_eV": -7.2}}, "states_at_the_fermi_level_per_eV_per_atom": 0.21, "mean_states_per_eV_per_atom_in_ranges_from_the_fermi_level": {"−1.5 to 0 eV": 0.27, "−0.3 to 0 eV": 0.23, "0 to 0.3 eV": 0.22, "0 to 1.5 eV": 0.26}, "shares_at_the_fermi_level_percent": {"Cu 3d": 4, "Au 5d": 3, "Zn 3d": 1, "the rest": 91}, "states_at_the_fermi_level_per_eV_per_atom_of_its_element": {"Cu 3d": 0.053, "Au 5d": 0.044, "Zn 3d": 0.005}}, "structure": {"cell": {"a": 4.635, "b": 8.229, "c": 4.614, "beta": 106.76}, "sites": [["Cu", "2a", 0, 0, 0], ["Au", "2d", 0, 0.5, 0.5], ["Zn", "4g", 0, 0.3285, 0], ["Zn", "4h", 0, 0.1632, 0.5]], "relaxed_in": "r²SCAN", "starting_structure": "a calculated one from the Alexandria database"}, "ground_state": {"method": "r²SCAN", "program": "our DFT code", "energy_above_hull_meV_per_atom": 52, "magnetic_order": "none"}, "notes_on_the_results": {"notes": ["Within 1.5 eV of the Fermi level the density of states, per eV and atom and averaged over about 0.1 eV, is highest (0.33) at −1.45 eV. Within 1.5 eV of the Fermi level it is lowest (0.21) at +0.35 eV.", "The rest of the states lies in shells that aren't named, such as most elements' outer s, or in no orbital, as between the atoms. At the Fermi level it is so large that the named shells are a poor description. Most metals' empty p shells aren't projected on, so their neighbours' counts and shares take in part of that weight."]}, "run_times": {"this_property": ["Our DFT code, r²SCAN single point with density of states (6 atoms, 648 k-points, 4,335-point k-mesh for the density of states): 25 s on 16 vCPUs (AMD EPYC)."]}}